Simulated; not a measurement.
{"property": "hyperfine couplings of a paramagnetic defect, as ESR and ENDOR would see them", "host": "bixbyite Y₂O₃", "formula": "Y2O3", "defect": "Al on a site of Y next to a vacancy of O", "symbol": "Al_Y–v_O", "charge": 1, "spin_S": "1/2", "lies_on": "site 2 of Y's 2 kinds (6 O at a mean 2.28 Å in the crystal)", "method": "Every coupling is calculated by DFT, and not measured, in the plane-wave PAW program VASP 6.6.1 (a patched build), with the tensors as in Szász, Hornos, Marsman and Gali (Phys. Rev. B 88, 075202). Each is under its method's name: the screened hybrid HSE06; DD-PBE0, an unscreened hybrid with a share of 1/ε∞ = 0.267 of exact exchange (with ε∞ from r²SCAN in our DFT code); the meta-GGA r²SCAN; or the GGA PBEsol. With less exact exchange a trapped carrier tends to spread further. The cell has 160 sites, on r²SCAN's lattice from our DFT code, with the Γ point alone, a cutoff of 400 eV and the PAW files Al_GW, O and Y_sv. The starting structure and the spin came from an earlier search over sites, shapes and spins, in r²SCAN and HSE06 in our DFT code. HSE06 relaxed it at that spin, aiming at forces under 0.05 eV/Å. Each method was then made self-consistent at that one structure and spin, from HSE06's orbitals. The contact term includes VASP's perturbative term for the core's polarisation at O, which VASP finds with a GGA's potential in every method. It leaves out the frozen core's polarisation at Al and Y. The calculation is scalar-relativistic, with no spin–orbit coupling, and so has no g shift and no orbital term. It has no vibrations either. Nuclear spins, moments and abundances are from EasySpin's table, after Stone (IAEA INDC(NDS)-0658 and 0650).", "lab_check": "Couplings of a host's own d metal, or of a guest like it, with spin in its d shell are hardly checked, and may be as poor as those of other transition metals. For transition-metal guests' own nuclei, the method missed its check against 28 measured couplings: HSE06's median error in a coupling's size was 39%, with 8 within 30%. DD-PBE0's was 39%, r²SCAN's 51% and PBEsol's 48%. Even the 16 d³ and d⁵ ions of V to Fe, which have little orbital moment, were all too small in size in HSE06, by 30 to 57%. The 5 d⁷ and d⁸ ions of Co, Ni and Cu, whose orbital term is left out, were all too large, by 15 to 216%. For nuclei other than transition-metal guests' own, the method passed its check against 73 measured couplings of 45 centres: HSE06's median error in a coupling's size was 7%, with 65 within 30%. DD-PBE0's was 7%, r²SCAN's 10% and PBEsol's 19%. HSE06's median error in 16 measured quadrupole couplings' sizes was 8%, and 58 of 71 centres had the point group of their source's model. Signs weren't checked, and many of the measured values were read from abstracts or from others' tables. Another 8 measured centres have no finished calculation.", "known_error": "In tests in HSE06 on a few centres, the largest coupling of the atom with the most spin changed by up to 7% in a cell twice as large (5 centres, in SiC, AlN, Si₃N₄ and HfO₂), by up to 3% with a higher cutoff and finer grids (9 centres), and by under 1% when relaxed further (10). In the first two of those tests, weaker couplings changed by up to 11% and 6%. All of those were at the Γ point. For five more centres in smaller cells of InGaZnO₄, In₂O₃ and ZnO, three of them at a mean-value point, the higher cutoff and finer grids changed none by over 4%. In narrower gaps the spin reaches further, and the errors are larger: for Se⁺ in Si, in PBEsol, 512 sites on a mesh changed the nearest Si's coupling by about 20%, and a weaker one by over a factor of two. Each PAW file was tested on a few small radicals or free ions, against all-electron X2C in PySCF in the same functional, with the coupling's operator by our own code. Each isotope below has VASP's error in a for the worst test with s-like spin, and for the worst with pure p or d spin, whose a comes from polarisation alone, where there was such a test. Those errors are percentages of the all-electron HSE06 value, and a positive one lies on the side away from zero. With p or d spin, much of r²SCAN's and PBEsol's difference from HSE06 in a is this error in the core's treatment, so b and the atoms' spins compare the functionals more fairly. The field gradients weren't tested in that way. Quadrupole couplings of B, Zn, Ga, Ge and In may be somewhat off. Searching 61 defects again, with three times the random moves, found a lower state at 7 of their 183 stable charges (4%).", "definitions": "Couplings are for H = S·A·I, with the state's whole spin S, and include the sign of the isotope's magnetic moment. The isotropic part a is the contact term. The axial part b is half of the dipolar principal value of largest size, so an axial tensor has a + 2b along its axis and a − b across it. At g = 2, 28.0 MHz splits a line by 1 mT. Vzz is the electric field gradient's principal value of largest size, and η is |Vxx − Vyy|/|Vzz|. In the methods other than HSE06, b and Vzz are from the principal values whose axes lie nearest to HSE06's. An atom's spin is the net spin, in electrons, of all the space that is nearer to it than to any other atom, so a vacancy's is shared among its neighbours. The parts by angular momentum are those within its PAW sphere, which misses much of a diffuse orbital and can take in some of a neighbour's. Places are in Å from the defect's middle. They and the axes are in the Cartesian frame of the primitive cell below. A small v is a vacancy.", "notes": ["Spin lies in the d shell of Y. Except in high-spin d⁵ and octahedral d³, the missing orbital term can change its couplings by up to a factor of three, or even their sign.", "The quadrupole coupling of Al may be somewhat too small, through its PAW file."], "structure_in_HSE06": {"in_words": "One Al lies on a 6-fold site of Y, with 4 O at 1.83 to 1.88 Å. A 4-fold site of O is empty, 2.49 Å from the Al.", "atoms_as_element_x_y_z_spin": ["Al 0.76 0.75 -0.64 0.03", "O 1.96 1.69 -1.66 0.00", "O 1.91 -0.25 0.43 0.02", "O -0.13 -0.44 -1.77 0.04", "O -0.14 1.79 0.64 0.03", "Y -1.81 -1.91 -0.98 0.24", "Y -1.82 0.80 2.02 0.19", "Y 0.91 -1.59 2.06 0.22", "O -0.89 2.41 -2.09 0.00", "O -0.41 -0.29 3.42 0.03", "O -2.83 -3.05 0.62 0.07"]}, "spin_on_all_atoms_by_element": {"HSE06": {"Al": 0.03, "O": 0.3, "Y": 0.68}, "DD-PBE0": {"Al": 0.03, "O": 0.3, "Y": 0.67}, "r²SCAN": {"Al": 0.02, "O": 0.31, "Y": 0.67}, "PBEsol": {"Al": 0.03, "O": 0.31, "Y": 0.66}}, "isotopes": {"²⁷Al": {"I": "5/2", "γ/2π_MHz/T": 11.103, "Q_barn": 0.1466, "natural_abundance_percent": 100.0, "tests_on_radicals": {"with s-like spin": {"all_electron_a_in_HSE06_MHz": 640, "VASP's_error_percent": {"HSE06": -1, "r²SCAN": -5, "PBEsol": 0}}, "with pure p spin": {"all_electron_a_in_HSE06_MHz": -118, "VASP's_error_percent": {"HSE06": 4, "r²SCAN": 11, "PBEsol": -4}}, "VASP's_error_in_b_in_HSE06_percent": 0}}, "⁸⁹Y": {"I": "1/2", "γ/2π_MHz/T": -2.095, "natural_abundance_percent": 100.0, "tests_on_radicals": {"with pure d spin": "none", "with s-like spin": {"all_electron_a_in_HSE06_MHz": -782, "VASP's_error_percent": {"HSE06": 3, "r²SCAN": 4, "PBEsol": 3}}, "VASP's_error_in_b_in_HSE06_percent": 8}}, "¹⁷O": {"I": "5/2", "γ/2π_MHz/T": -5.774, "Q_barn": -0.0256, "natural_abundance_percent": 0.038, "tests_on_radicals": {"with s-like spin": {"all_electron_a_in_HSE06_MHz": -275, "VASP's_error_percent": {"HSE06": 3, "r²SCAN": 15, "PBEsol": 6}}, "with pure p spin": {"all_electron_a_in_HSE06_MHz": -58.8, "VASP's_error_percent": {"HSE06": 5, "r²SCAN": 69, "PBEsol": 19}}, "VASP's_error_in_b_in_HSE06_percent": 2}}}, "about_the_shells": "No symmetry was imposed on the runs. The approximate point group has those of the crystal's operations that keep the nearby atoms within 0.07 Å (0.2 Å in a flexible network, if its bonds match), and the main spins and their couplings within 15%, in HSE06 or on a mesh if one was run. Spins and tensors are averaged over it, since the supercell and its k-point often have less symmetry than the defect. Where they split like nuclei by more than that, the group found is too low. A shell is the nuclei of one element that lie about as far from the defect's middle and whose principal values match within about 5% of the largest, by symmetry or by chance. Its values are their mean, and its place, neighbours and axis are those of one of them. Only the defect's own atoms, those with the most spin and the most strongly coupled are given, and none that lies nearly as close to the defect's image in the next cell. The values are for one frozen structure, whose spin can be gathered on fewer atoms than ESR finds. A real centre that hops or tunnels between like distortions shows their average, and one on another of the host's sites may differ.", "approximate_point_group": "C1", "shells": [{"nucleus": "²⁷Al", "count": 1, "role": "the defect's own", "place_Å": "0.76 0.75 -0.64", "from_the_nearest_atom_with_the_most_spin_Å": 3.72, "neighbours": "4 O at 1.83 to 1.88 Å", "spin_on_each_atom": {"HSE06": 0.026, "DD-PBE0": 0.026, "r²SCAN": 0.024, "PBEsol": 0.026}, "spin_in_its_sphere_in_HSE06": {"s": -0.001, "d": 0.001}, "isotropic_a_MHz": {"HSE06": -5.73, "DD-PBE0": -6.03, "r²SCAN": -4.27, "PBEsol": -2.49}, "axial_b_MHz": {"HSE06": 0.83, "DD-PBE0": 0.82, "r²SCAN": 0.75, "PBEsol": 0.9}, "principal_values_in_HSE06_MHz": [-6.62, -6.5, -4.07], "axis_of_b_in_HSE06": "0.67 0.54 -0.52", "quadrupole_coupling_eQVzz/h_MHz": {"HSE06": 3.6, "DD-PBE0": 3.6, "r²SCAN": 3.43, "PBEsol": 3.44}, "η_in_HSE06": 0.64}, {"nucleus": "⁸⁹Y", "count": 1, "role": "the one with the most spin in HSE06", "place_Å": "-1.81 -1.91 -0.98", "neighbours": "5 O at 2.21 to 2.37 Å", "spin_on_each_atom": {"HSE06": 0.236, "DD-PBE0": 0.237, "r²SCAN": 0.234, "PBEsol": 0.221}, "spin_in_its_sphere_in_HSE06": {"s": 0.017, "p": 0.042, "d": 0.055, "f": 0.003}, "isotropic_a_MHz": {"HSE06": -84.7, "DD-PBE0": -84.9, "r²SCAN": -88.9, "PBEsol": -85.6}, "axial_b_MHz": {"HSE06": -5.96, "DD-PBE0": -6.03, "r²SCAN": -6.65, "PBEsol": -5.46}, "principal_values_in_HSE06_MHz": [-96.6, -79.5, -77.9], "axis_of_b_in_HSE06": "0.42 0.44 0.80"}, {"nucleus": "⁸⁹Y", "count": 1, "place_Å": "0.91 -1.59 2.06", "from_the_nearest_atom_with_the_most_spin_Å": 4.1, "neighbours": "5 O at 2.20 to 2.34 Å", "spin_on_each_atom": {"HSE06": 0.218, "DD-PBE0": 0.217, "r²SCAN": 0.216, "PBEsol": 0.208}, "spin_in_its_sphere_in_HSE06": {"s": 0.015, "p": 0.037, "d": 0.061, "f": 0.002}, "isotropic_a_MHz": {"HSE06": -72.7, "DD-PBE0": -72.6, "r²SCAN": -76.1, "PBEsol": -75.6}, "axial_b_MHz": {"HSE06": -4.99, "DD-PBE0": -5.06, "r²SCAN": -5.63, "PBEsol": -4.6}, "principal_values_in_HSE06_MHz": [-82.6, -67.8, -67.5], "axis_of_b_in_HSE06": "0.79 -0.04 0.61"}, {"nucleus": "⁸⁹Y", "count": 1, "place_Å": "-1.82 0.80 2.02", "from_the_nearest_atom_with_the_most_spin_Å": 4.04, "neighbours": "5 O at 2.20 to 2.39 Å", "spin_on_each_atom": {"HSE06": 0.194, "DD-PBE0": 0.194, "r²SCAN": 0.192, "PBEsol": 0.184}, "spin_in_its_sphere_in_HSE06": {"s": 0.013, "p": 0.038, "d": 0.045, "f": 0.003}, "isotropic_a_MHz": {"HSE06": -64.0, "DD-PBE0": -63.8, "r²SCAN": -67.4, "PBEsol": -68.3}, "axial_b_MHz": {"HSE06": -5.36, "DD-PBE0": -5.42, "r²SCAN": -6.1, "PBEsol": -4.91}, "principal_values_in_HSE06_MHz": [-74.7, -58.9, -58.4], "axis_of_b_in_HSE06": "-0.28 0.73 0.62"}, {"nucleus": "¹⁷O", "count": 1, "place_Å": "-2.83 -3.05 0.62", "from_the_nearest_atom_with_the_most_spin_Å": 2.21, "neighbours": "4 Y at 2.21 to 2.35 Å", "spin_on_each_atom": {"HSE06": 0.067, "DD-PBE0": 0.068, "r²SCAN": 0.068, "PBEsol": 0.065}, "spin_in_its_sphere_in_HSE06": {"s": 0.002, "p": 0.019}, "isotropic_a_MHz": {"HSE06": -18.6, "DD-PBE0": -18.8, "r²SCAN": -21.0, "PBEsol": -17.8}, "core's_part_of_a_in_HSE06_MHz": 2.98, "axial_b_MHz": {"HSE06": -4.29, "DD-PBE0": -4.33, "r²SCAN": -4.79, "PBEsol": -4.01}, "principal_values_in_HSE06_MHz": [-27.2, -14.7, -13.9], "axis_of_b_in_HSE06": "0.59 0.67 0.44", "quadrupole_coupling_eQVzz/h_MHz": {"HSE06": 0.77, "DD-PBE0": 0.77, "r²SCAN": 0.82, "PBEsol": 0.74}, "η_in_HSE06": 0.95}, {"nucleus": "¹⁷O", "count": 1, "place_Å": "-0.13 -0.44 -1.77", "from_the_nearest_atom_with_the_most_spin_Å": 2.37, "neighbours": "1 Al at 1.87 Å and 3 Y at 2.37 to 2.53 Å", "spin_on_each_atom": {"HSE06": 0.04, "DD-PBE0": 0.04, "r²SCAN": 0.04, "PBEsol": 0.037}, "spin_in_its_sphere_in_HSE06": {"s": 0.002, "p": 0.009}, "isotropic_a_MHz": {"HSE06": -14.7, "DD-PBE0": -14.8, "r²SCAN": -15.7, "PBEsol": -15.8}, "core's_part_of_a_in_HSE06_MHz": 1.31, "axial_b_MHz": {"HSE06": -2.2, "DD-PBE0": -2.26, "r²SCAN": -2.49, "PBEsol": -1.7}, "principal_values_in_HSE06_MHz": [-19.1, -12.6, -12.3], "axis_of_b_in_HSE06": "-0.10 -0.06 0.99", "quadrupole_coupling_eQVzz/h_MHz": {"HSE06": -2.61, "DD-PBE0": -2.61, "r²SCAN": -2.52, "PBEsol": -2.4}, "η_in_HSE06": 0.16}, {"nucleus": "¹⁷O", "count": 1, "place_Å": "-0.14 1.79 0.64", "from_the_nearest_atom_with_the_most_spin_Å": 4.38, "neighbours": "1 Al at 1.88 Å and 3 Y at 2.39 to 2.55 Å", "spin_on_each_atom": {"HSE06": 0.027, "DD-PBE0": 0.027, "r²SCAN": 0.027, "PBEsol": 0.026}, "spin_in_its_sphere_in_HSE06": {"s": 0.001, "p": 0.007}, "isotropic_a_MHz": {"HSE06": -12.4, "DD-PBE0": -12.5, "r²SCAN": -13.1, "PBEsol": -14.0}, "core's_part_of_a_in_HSE06_MHz": 1.03, "axial_b_MHz": {"HSE06": -1.73, "DD-PBE0": -1.78, "r²SCAN": -2.07, "PBEsol": -1.43}, "principal_values_in_HSE06_MHz": [-15.9, -10.8, -10.6], "axis_of_b_in_HSE06": "0.14 0.99 0.02", "quadrupole_coupling_eQVzz/h_MHz": {"HSE06": -2.73, "DD-PBE0": -2.73, "r²SCAN": -2.62, "PBEsol": -2.51}, "η_in_HSE06": 0.6}, {"nucleus": "¹⁷O", "count": 1, "place_Å": "-2.82 2.23 3.37", "from_the_nearest_atom_with_the_most_spin_Å": 6.09, "neighbours": "4 Y at 2.20 to 2.36 Å", "spin_on_each_atom": {"HSE06": 0.01, "DD-PBE0": 0.01, "r²SCAN": 0.011, "PBEsol": 0.012}, "spin_in_its_sphere_in_HSE06": {"s": 0.001, "p": 0.006}, "isotropic_a_MHz": {"HSE06": -10.2, "DD-PBE0": -10.1, "r²SCAN": -11.3, "PBEsol": -11.8}, "core's_part_of_a_in_HSE06_MHz": 0.93, "axial_b_MHz": {"HSE06": -1.41, "DD-PBE0": -1.41, "r²SCAN": -1.54, "PBEsol": -1.42}, "principal_values_in_HSE06_MHz": [-13.0, -8.82, -8.78], "axis_of_b_in_HSE06": "0.67 -0.38 -0.63", "quadrupole_coupling_eQVzz/h_MHz": {"HSE06": -0.76, "DD-PBE0": -0.76, "r²SCAN": -0.83, "PBEsol": -0.74}, "η_in_HSE06": 0.36}], "agreement_between_methods": {"about": "Each is against HSE06. The overlap is 1 − Σ|s − s′|/Σ(|s| + |s′|) over all atoms, and is 1 where their spins are the same. The counts and the mean are over the shells above that have a principal value of 5 MHz or more in HSE06, and the mean is of the changes' sizes, in the principal value whose axis lies nearest to that of HSE06's largest. DD-PBE0 has nearly HSE06's share of exact exchange in this host, so their agreement is little test.", "DD-PBE0": {"overlap_of_the_atoms'_spins": 1.0, "shells_with_the_same_sign_of_a": "8 of 8", "same_strongest_shell": true, "mean_change_in_the_largest_principal_value_percent": 1}, "r²SCAN": {"overlap_of_the_atoms'_spins": 0.99, "shells_with_the_same_sign_of_a": "8 of 8", "same_strongest_shell": true, "mean_change_in_the_largest_principal_value_percent": 10}, "PBEsol": {"overlap_of_the_atoms'_spins": 0.96, "shells_with_the_same_sign_of_a": "8 of 8", "same_strongest_shell": true, "mean_change_in_the_largest_principal_value_percent": 10}}, "host_crystal": {"space_group": "Ia-3", "primitive_cell_Å": ["5.3045 5.3045 5.3045", "5.3045 -5.3045 -5.3045", "-5.3045 5.3045 -5.3045"], "supercell_matrix": [[-1, 1, 0], [0, -1, 1], [1, 2, 1]], "nearest_image_Å": 15}, "run_times": ["a rough start in PBEsol or PBEsol+U, an HSE06 relaxation, and the couplings in HSE06 and then in the three other methods, in VASP (159 atoms): 6,427 s on 32 vCPUs (AMD EPYC)."]}